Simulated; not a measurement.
{"formula": "Ra2MoF8", "space_group": "C2/m", "property": "relaxed structure and formation energy", "method": {"name": "r²SCAN+U (U = 2.7 eV on Mo)", "program": "dft", "known_error": "On oxides and halides with a U in our tests, it missed measured formation enthalpies by 0.03 eV per atom and volumes by 1% on average."}, "notes": ["DFT took every step of the relaxation. No distortion of lower symmetry was looked for, except any that an order of spins or orbitals brings, so the crystal may be unstable against one.", "The values with spin–orbit coupling rest on a further run, with no atom moved and the spins started along c. All the others leave it out.", "The hull is built from a list of measured and predicted phases of these elements, in the same method. Most of those were relaxed by a learned potential and then loosely by DFT, which in a few left the potential's cell as it was.", "The energies of the metals with a U, and of O₂, F₂ and Cl₂, each have a shift that is fitted to measured formation enthalpies.", "In our tests on fluorides of Cr and Co, the method favoured the metal's higher valence by about 0.2 eV per metal atom, which bears on the energy above the hull.", "A label such as F1 counts that element's sites, in the structure's order.", "The formation energy is relative to bcc Ra, Mo's fitted energy and F₂'s fitted energy.", "Our list of phases has no other structure of this formula, so none was compared.", "Nearly all the compounds of Ra from which the hull is built are copies of like elements' compounds, so a missing competing phase is likelier than usual.", "Radium has no stable isotope, so this crystal is radioactive.", "The gap in r²SCAN+U may be too narrow, but a U on Mo or W can also open a gap in a crystal that is really a metal.", "r²SCAN+U can choose the wrong magnetic order, or give one to a crystal that really has none."], "caution": "Some of these results are doubtful; see the notes after them.", "values": {"formation_energy_eV_per_atom": -3.505, "energy_above_hull_meV_per_atom": 40, "band_gap_eV": 1.89, "gap_is_direct": true, "least_direct_gap_eV": 1.89, "density_g_per_cm3": 5.38, "volume_Å3_per_atom": 19.63, "magnetic_order": "ferromagnetic", "kind_of_order_is_decided_in_this_method": false, "net_moment_μB_per_formula_unit": 2.0, "formation_energy_with_spin_orbit_eV_per_atom": -3.503, "band_gap_with_spin_orbit_eV": 1.89, "dimensions_of_bonding": 3, "is_polar": false, "nearest_neighbours_Å": {"Mo–F": 1.92, "Ra–F": 2.65}, "neighbours": {"Ra": "8 F at 2.65 to 2.91 Å [RaF₈ triangular dodecahedron]", "Mo": "6 F (2 at 1.92 and 4 at 2.00 Å) [MoF₆ octahedron, angles 85 to 95°]", "F1": "1 Mo at 1.92 Å and 1 Ra at 2.79 Å", "F2": "3 Ra (1 at 2.65, 1 at 2.66 and 1 at 2.67 Å)", "F3": "1 Mo at 2.00 Å and 2 Ra at 2.80 and 2.91 Å"}, "lowest_mixture_of_other_formulas": [{"formula": "RaMoF6", "space_group": "R-3m", "share_of_atoms": 0.727, "formation_energy_eV_per_atom": -3.342, "structure_is_by_analogy": true}, {"formula": "RaF2", "space_group": "Fm-3m", "share_of_atoms": 0.273, "formation_energy_eV_per_atom": -4.086}], "energy_above_that_mixture_meV_per_atom": 40, "lower_form_from_a_second_start": {"space_group": "P-1", "cell": {"a": 5.093, "b": 5.138, "c": 7.754, "alpha": 107.74, "beta": 107.42, "gamma": 90.48}, "sites": [["Ra", "2i", 0.3283, 0.298, 0.6672], ["Mo", "1a", 0, 0, 0], ["F", "2i", 0.1493, 0.0086, 0.2739], ["F", "2i", 0.2174, 0.342, 0.0512], ["F", "2i", 0.2571, 0.7079, 0.5137], ["F", "2i", 0.2964, 0.7915, 0.9477]]}}, "structure": {"cell": {"a": 11.029, "b": 8.152, "c": 5.082, "beta": 109.08}, "sites": [["Ra", "4i", 0.335, 0, 0.642], ["Mo", "2a", 0, 0, 0], ["F", "4i", 0.1071, 0, 0.7679], ["F", "4i", 0.4113, 0, 0.1946], ["F", "8j", 0.1188, 0.165, 0.2424]], "relaxed_in": "r²SCAN+U (U = 2.7 eV on Mo)", "before_relaxation": {"source": "a guess, made by putting other elements into another crystal's structure, with its cell estimated from like compounds, by learned potentials and a fit to DFT's volumes", "space_group": "C2/m", "cell": {"a": 11.048, "b": 8.168, "c": 5.029, "beta": 110.26}, "sites": [["Ra", "4i", 0.3304, 0, 0.6246], ["Mo", "2a", 0, 0, 0], ["F", "4i", 0.1308, 0, 0.8262], ["F", "4i", 0.4128, 0, 0.188], ["F", "8j", 0.1111, 0.1713, 0.2707]]}}, "notes_on_the_results": {"notes": ["Another state ties with parallel spins, which are shown by convention.", "The lowest orders that were compared lie within 1 meV per magnetic atom of each other, so in this method the crystal would order only below about 10 K, if at all, unless other pairs of spins couple more strongly.", "Through its 8 F, Ra shares edges with 4 Ra and 1 Mo, and corners with 2 Ra and 3 Mo. Through its 6 F, Mo shares edges with 2 Ra, and corners with 6 Ra.", "Started from a learned potential's guess instead, DFT relaxes the crystal into another form, with space group P-1 and 16.66 Å³ per atom, which is 31 meV per atom lower, and which the energy above the hull doesn't count. That form is ferromagnetic, with moments of up to 1.08 μB within atomic spheres.", "Neighbours in that form: Ra has 11 F at 2.69 to 3.20 Å. Mo has 6 F (2 at 1.93, 2 at 1.94 and 2 at 2.02 Å) [MoF₆ octahedron]. F1 has 1 Mo at 2.02 Å and 3 Ra (1 at 2.81, 1 at 3.09 and 1 at 3.11 Å). F2 has 1 Mo at 1.94 Å and 2 Ra at 2.83 and 3.14 Å. F3 has 4 Ra at 2.69 to 2.89 Å. F4 has 1 Mo at 1.93 Å and 2 Ra at 2.84 and 3.20 Å.", "The other values and the later notes are of the crystal, and not of that form.", "The magnetic order is undecided, since the lowest states are too close to rank with confidence.", "The gap depends on the order: in r²SCAN+U and on the same k-points, another state, with opposed spins and no net moment, has a gap that is 0.06 eV wider.", "Occupations of the d shells' natural orbitals, out of 1 for each spin, with U = 2.7 eV on Mo: Mo, majority 0.98, 0.97, 0.30, 0.27, 0.23 and minority 0.28, 0.25, 0.18, 0.15, 0.13.", "The electrons with a U may settle in several states, and this is the lowest that a search found in this cell.", "The band gap is direct, at a point near k = (0, 0.67, 0). Both edges of the gap belong to the majority spin. The valence bands are as high at the zone-boundary point k = (1, 0, 0), to within 0.01 eV. The conduction bands are as low at the zone-boundary point k = (0, 0, 0.5), to within 0.01 eV. Here k is in the reciprocal axes of the conventional cell."]}, "run_times": {"relaxation_and_ground_state": ["The learned potential PET-MAD, first guess at the structure, which DFT may not use (11 atoms): 11 s on 4 vCPUs (Intel Xeon).", "r²SCAN+U single point, 23 runs: from 28 s (11 atoms, 72 k-points, light settings) to 2.1 min (22 atoms, 24 k-points, spin-polarised, light settings) on 4 vCPUs (Intel Xeon), summing to 24 min.", "r²SCAN+U single point, 19 runs (spin-polarised): from 16 s (22 atoms, 3×3×3 k-mesh, light settings) to 1.8 min (22 atoms, 120 k-points) on 16 vCPUs (Intel Xeon), summing to 13 min.", "r²SCAN+U search for the lowest filling of the orbitals, 5 runs (11 atoms, spin-polarised, light settings): from 36 s to 3.8 min (both of those: 12 k-points) on 4 vCPUs (Intel Xeon), summing to 8.5 min.", "r²SCAN+U relaxation, 6 runs (11 atoms, spin-polarised): from 36 s (72 k-points, 2 steps) to 3.4 min (72 k-points, 14 steps) on 16 vCPUs (Intel Xeon), summing to 12 min.", "r²SCAN+U relaxation, unconverged (11 atoms, 45 k-points, spin-polarised, 30 steps): 7.1 min on 16 vCPUs (Intel Xeon).", "r²SCAN+U single point with band energies, 2 runs (11 atoms, 192 k-points, spin-polarised): 29 s (bands at 78 k-points) and 43 s (bands at 28 k-points) on 16 vCPUs (Intel Xeon).", "r²SCAN+U single point with band energies (11 atoms, 32 k-points, bands at 16 k-points, spin-polarised): 82 s on 4 vCPUs (Intel Xeon).", "r²SCAN+U+SOC single point with band energies (11 atoms, 32 k-points, bands at 16 k-points): 94 s on 16 vCPUs (Intel Xeon).", "Together these used 11 vCPU-hours."]}}